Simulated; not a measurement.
{"formula": "Hf4SbAs2P", "space_group": "P-6m2", "property": "orbital make-up of the electronic states", "method": {"name": "r²SCAN, with Löwdin's projections of the states", "program": "our DFT code", "known_error": "In our tests on 61 crystals, our DFT code and VASP agreed within 0.05 eV on a centre and 1 point on a share nine times in ten, but another choice of orbitals often changes a share by 10 to 60% of itself, and typically moves a centre by 0.1 eV, or by 0.3 for an early metal's d and 0.7 for a metal's p."}, "notes": ["Our DFT code projects the states on free atoms' orbitals, made orthogonal by Löwdin's method, and our own script averages over energy, so counts and shares are approximate.", "A shell's centre is the mean energy of the middle 80% of its filled states, over all its element's atoms, and its marks are the means around their 10% and 90% points. Its count includes its share of the bonds, so a formally empty shell has one too.", "Energies are from the Fermi level, and states are counted down to −17 eV. A shell may have gaps between its marks, so its centre is a mean and needn't be a level. Weight in a distant band can pull a mark far out, and the centre too.", "Densities of states are of both spins, and are converged to about 5%, except beside narrow peaks and in dips. Those at the Fermi level are averaged over about 0.1 eV, so beside a steep edge they take in its tail.", "The rest of the states lies in shells that aren't named, such as most elements' outer s, or in no orbital, as between the atoms. Most metals' empty p shells aren't projected on, so their neighbours' counts and shares take in part of that weight.", "These states are calculated without spin–orbit coupling, which would split Hf 5d and Sb 5p."], "structure": {"cell": {"a": 3.804, "c": 12.941}, "sites": [["Hf", "2g", 0, 0, 0.3764], ["Hf", "2h", "1/3", "2/3", 0.148], ["Sb", "1a", 0, 0, 0], ["As", "2i", "2/3", "1/3", 0.2608], ["P", "1d", "1/3", "2/3", 0.5]], "relaxed_in": "r²SCAN", "starting_structure": "a calculated one from the Open Quantum Materials Database"}, "values": {"filled_shells": {"Hf 5d": {"electrons_per_atom": 3.1, "centre_eV": null, "lower_mark_eV": null, "upper_mark_eV": -0.6}, "Sb 5s": {"electrons_per_atom": 1.5, "centre_eV": -10.29, "lower_mark_eV": -11.1, "upper_mark_eV": -7.8}, "Sb 5p": {"electrons_per_atom": 3.6, "centre_eV": -3.5, "lower_mark_eV": -5.7, "upper_mark_eV": -1.5}, "As 4s": {"electrons_per_atom": 1.4, "centre_eV": -12.57, "lower_mark_eV": -13.4, "upper_mark_eV": -10.5}, "As 4p": {"electrons_per_atom": 3.7, "centre_eV": -4.57, "lower_mark_eV": -6.3, "upper_mark_eV": -3.0}, "P 3p": {"electrons_per_atom": 3.8, "centre_eV": -3.98, "lower_mark_eV": -5.9, "upper_mark_eV": -2.5}}, "states_at_the_fermi_level_per_eV_per_atom": 0.24, "mean_states_per_eV_per_atom_in_ranges_from_the_fermi_level": {"−1.5 to 0 eV": 0.35, "−0.3 to 0 eV": 0.22, "0 to 0.3 eV": 0.28, "0 to 1.5 eV": 0.54}, "shares_at_the_fermi_level_percent": {"Hf 5d": 86, "As 4p": 4, "Sb 5p": 3, "P 3p": 2, "the rest": 5}, "states_at_the_fermi_level_per_eV_per_atom_of_its_element": {"Hf 5d": 0.41, "Sb 5s": 0.01, "Sb 5p": 0.054, "As 4s": 0.002, "As 4p": 0.037, "P 3p": 0.039}}, "ground_state": {"method": "r²SCAN", "program": "our DFT code", "energy_above_hull_meV_per_atom": 74, "magnetic_order": "none"}, "notes_on_the_results": {"notes": ["Part of Hf 5d lies far down, among the s bands, which pull its lower mark down to −8.9 eV, and can pull its centre too, which comes out at −3.41 eV, so neither is given as a value.", "Within 1.5 eV of the Fermi level the density of states, per eV and atom and averaged over about 0.1 eV, is highest (0.83) at +1.35 eV. Within 1.5 eV of the Fermi level it is lowest (0.20) at −0.10 eV."]}, "run_times": {"this_property": ["Our DFT code, r²SCAN single point with density of states (8 atoms, 363 k-points, 2,000-point k-mesh for the density of states): 86 s on 4 vCPUs (Intel Xeon)."]}}